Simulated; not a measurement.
{"formula": "CsAuC2", "space_group": "P4/mmm", "property": "refractive index and optical absorption", "method": {"name": "r²SCAN with spin–orbit coupling, by independent particles, with the shift that would give HSE06's gap without the coupling, and without excitons, local fields or phonons", "program": "dft", "known_error": "In our tests it missed 15 measured gaps of compounds of Tl, Pb or Bi by 0.4 eV on average, mostly too low, and eight refractive indices were 4% too high."}, "notes": ["Each transition is smeared by 0.1 eV, which limits how well an onset is placed.", "Local fields, which are strong in a molecule or a molecular ion, would lower the index most along its bonds, and can halve the birefringence.", "The onsets share the error of HSE06's gap. In our tests on 150 semiconductors to which it gave 1 to 4 eV, HSE06 missed the measured gap by 0.3 eV on average, and was up to about 1 eV too narrow in ionic ones.", "The remaining notes are on the crystal's structure and ground state.", "In an intermetallic compound, boride, carbide or silicide of a transition metal, the gap in r²SCAN can be too wide as well as too narrow.", "With spin–orbit coupling a gap in r²SCAN is usually too narrow, so it needn't be nearer the real one than the gap without."], "values": {"refractive_index_at_long_wavelengths": 1.96, "electronic_permittivity": 3.83, "refractive_index_at_589_nm": 2.11, "refractive_index_at_589_nm_by_polarisation": {"across c": 1.75, "along c": 2.68}, "birefringence_at_long_wavelengths": 0.663, "birefringence_at_589_nm": 0.929, "abbe_number": null, "onset_of_direct_absorption_at_1_per_μm_eV": 2.63, "onset_above_band_gap_eV": 0.2, "onset_of_direct_absorption_at_10_per_μm_eV": 2.97, "direct_absorption_at_589_nm_per_μm": 0, "efficiency_of_an_ideal_solar_cell_0.5_μm_thick_by_direct_absorption_percent": 9.8}, "structure": {"cell": {"a": 4.787, "c": 5.191}, "sites": [["Cs", "1a", 0, 0, 0], ["Au", "1d", 0.5, 0.5, 0.5], ["C", "2h", 0.5, 0.5, 0.1194]], "relaxed_in": "r²SCAN", "starting_structure": "a calculated one from the Materials Project"}, "ground_state": {"method": "r²SCAN", "program": "dft", "energy_above_hull_meV_per_atom": 314, "magnetic_order": "none"}, "notes_on_the_results": {"notes": ["Every transition is moved up by 0.72 eV, which without the coupling would make the least direct gap 2.78 eV, as in HSE06. The coupling narrows r²SCAN's least direct gap by 0.33 eV, to 1.74 eV, which the shift makes 2.46 eV. It narrows r²SCAN's band gap by 0.36 eV, and the same change turns the 2.78 eV in HSE06 into 2.43 eV.", "Some polarisation reaches 1 per μm at 2.58 eV, and at 3.65 eV all of them do, a spread of 1.07 eV. By axis, it is first reached at 3.65 eV across c and 2.58 eV along c.", "Up to 9 eV, the mean ε₂, smoothed by 0.1 eV, has peaks of 3.1 at 3.7 eV, 3.1 at 4.4 eV and 2.7 at 5.6 eV.", "The mean index rises by 0.2137 from 656 to 486 nm, for an Abbe number of 5.2, which doesn't count, since the crystal absorbs at or near those wavelengths.", "Sunlight (AM1.5G) offers 7.1 mA/cm² above the band gap of 2.43 eV, of which a film 500 nm thick on a mirror, with no reflection at its front, absorbs 5.0. With only the radiative loss of a perfect absorber with that gap, a film's efficiency would be 9.8%.", "Without the coupling, by the same functional and shift, absorption would reach 1 per μm at 2.78 eV, which is at its band gap of 2.78 eV; the spread between polarisations would be 1.61 eV; the index at 589 nm would be 2.07; the Abbe number would be 6.6; a film's efficiency would be 7.3%."]}, "run_times": {"this_property": ["r²SCAN single point (4 atoms, 5×5×5 k-mesh): 5 s on 4 vCPUs (Intel Xeon).", "HSE06 single point with band energies (4 atoms, 5×5×5 k-mesh, bands at 5 k-points): 12 s on 16 vCPUs (Intel Xeon).", "r²SCAN+SOC single point with band energies (4 atoms, 5×5×5 k-mesh, with a search for the band edges over many further k-points): 12 s on 16 vCPUs (Intel Xeon).", "r²SCAN+SOC single point with independent-particle optics (4 atoms, 128 k-points, 27,648-point k-mesh for the optics, 80 bands): 4.3 min on 16 vCPUs (Intel Xeon).", "r²SCAN single point with independent-particle optics (4 atoms, 128 k-points, 27,648-point k-mesh for the optics, 40 bands): 40 s on 16 vCPUs (Intel Xeon).", "r²SCAN single point with independent-particle optics (4 atoms, 128 k-points, 40 bands, k·p interpolation between the k-points): 52 s on 4 vCPUs (Intel Xeon).", "Together these used 89 vCPU-minutes."]}}